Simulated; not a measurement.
{"formula": "Ca2Ir2InGa3", "space_group": "Cm", "property": "orbital make-up of the electronic states", "method": {"name": "r²SCAN, with Löwdin's projections of the states", "program": "our DFT code", "known_error": "In our tests on 61 crystals, our DFT code and VASP agreed within 0.05 eV on a centre and 1 point on a share nine times in ten, but another choice of orbitals often changes a share by 10 to 60% of itself, and typically moves a centre by 0.1 eV, or by 0.3 for an early metal's d and 0.7 for a metal's p."}, "notes": ["Our DFT code projects the states on free atoms' orbitals, made orthogonal by Löwdin's method, and our own script averages over energy, so counts and shares are approximate.", "A shell's centre is the mean energy of the middle 80% of its filled states, over all its element's atoms, and its marks are the means around their 10% and 90% points. Its count includes its share of the bonds, so a formally empty shell has one too.", "Energies are from the Fermi level, and states are counted down to −12 eV, or −17 for In 5s, In 5p, Ga 4s and Ga 4p. A shell may have gaps between its marks, so its centre is a mean and needn't be a level. Weight in a distant band can pull a mark far out, and the centre too.", "Densities of states are of both spins, and are converged to about 5%, except beside narrow peaks and in dips. Those at the Fermi level are averaged over about 0.1 eV, so beside a steep edge they take in its tail.", "The rest of the states lies in shells that aren't named, such as most elements' outer s, or in no orbital, as between the atoms. Most metals' empty p shells aren't projected on, so their neighbours' counts and shares take in part of that weight.", "The empty d shell of Ca is projected on for the shares, and not for the counts.", "The d shell of Ca is wide enough to take in part of the neighbours' states, so its weight at the Fermi level can be too high.", "These states are calculated without spin–orbit coupling, which would split In 5p and Ir 5d."], "structure": {"cell": {"a": 10.496, "b": 4.152, "c": 7.359, "beta": 90.33}, "sites": [["Ca", "2a", 0, 0, 0], ["Ca", "2a", 0.1287, 0, 0.5246], ["Ir", "2a", 0.2741, 0, 0.0138], ["Ir", "2a", 0.8445, 0, 0.534], ["In", "2a", 0.4234, 0, 0.3177], ["Ga", "2a", 0.3987, 0, 0.717], ["Ga", "2a", 0.7193, 0, 0.8293], ["Ga", "2a", 0.7249, 0, 0.2182]], "relaxed_in": "r²SCAN", "starting_structure": "a calculated one from the Open Quantum Materials Database"}, "values": {"filled_shells": {"Ir 5d": {"electrons_per_atom": 8.3, "centre_eV": -2.52, "lower_mark_eV": -4.4, "upper_mark_eV": -1.1}, "In 5s": {"electrons_per_atom": 1.2, "centre_eV": -5.72, "lower_mark_eV": -8.5, "upper_mark_eV": -1.6}, "In 5p": {"electrons_per_atom": 2.2, "centre_eV": -2.98, "lower_mark_eV": -7.2, "upper_mark_eV": -0.4}, "Ga 4s": {"electrons_per_atom": 1.3, "centre_eV": -6.48, "lower_mark_eV": -9.0, "upper_mark_eV": -2.0}, "Ga 4p": {"electrons_per_atom": 2.3, "centre_eV": -3.06, "lower_mark_eV": -6.9, "upper_mark_eV": -0.4}}, "states_at_the_fermi_level_per_eV_per_atom": 0.49, "mean_states_per_eV_per_atom_in_ranges_from_the_fermi_level": {"−1.5 to 0 eV": 0.51, "−0.3 to 0 eV": 0.51, "0 to 0.3 eV": 0.46, "0 to 1.5 eV": 0.38}, "shares_at_the_fermi_level_percent": {"Ga 4p": 35, "Ir 5d": 24, "Ca 3d": 15, "In 5p": 12, "Ga 4s": 4, "In 5s": 1, "the rest": 8}, "states_at_the_fermi_level_per_eV_per_atom_of_its_element": {"Ca 3d": 0.3, "Ir 5d": 0.47, "In 5s": 0.058, "In 5p": 0.47, "Ga 4s": 0.053, "Ga 4p": 0.46}}, "ground_state": {"method": "r²SCAN", "program": "our DFT code", "energy_above_hull_meV_per_atom": 41, "magnetic_order": "none"}, "notes_on_the_results": {"notes": ["Within 1.5 eV of the Fermi level the density of states, per eV and atom and averaged over about 0.1 eV, is highest (0.59) at −0.95 eV. Within 1.5 eV of the Fermi level it is lowest (0.26) at the upper end of that range."]}, "run_times": {"this_property": ["Our DFT code, r²SCAN single point with density of states, 2 runs (8 atoms, 405 k-points, 2,601-point k-mesh for the density of states): 67 to 70 s each on 16 vCPUs (AMD EPYC).", "Of these, the runs added for the analysis of the shells (methods run: r²SCAN) used 18 vCPU-minutes.", "Of these, the runs added for the analysis of the Fermi level (methods run: r²SCAN) used 19 vCPU-minutes.", "A calculation may also rest on runs that weren't added for it."]}}